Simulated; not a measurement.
{"formula": "WMo3Se2S6", "space_group": "P-6m2", "property": "spin–orbit splittings at the band edges", "method": {"name": "r²SCAN with spin–orbit coupling", "program": "dft", "known_error": "In our tests on 11 semiconductors with no atom heavier than tellurium, r²SCAN's split-off energies were typically 5% under the measured ones (in Carrier and Wei, arXiv:cond-mat/0403409), while its gaps are usually too narrow, and its spin splittings have had only one test against measurement (Sakano et al., arXiv:1205.3005)."}, "notes": ["The bands, and so the gap, were made self-consistent with spin–orbit coupling, with no atom moved."], "caution": "The crystal's structure or ground state is in some doubt; see the notes after the results.", "values": {"r²SCAN_gap_without_the_coupling_eV": 0.82, "r²SCAN_gap_with_the_coupling_eV": 0.8, "valence_top_at": "Γ", "conduction_bottom_at": "K", "valence_spin_splitting_meV": 0, "valence_spin_splitting_coefficient_α_eV_Å": "under 0.05", "conduction_spin_splitting_meV": 3}, "structure": {"cell": {"a": 3.203, "c": 25.239}, "sites": [["W", "1a", 0, 0, 0], ["Mo", "1b", 0, 0, 0.5], ["Mo", "2h", "1/3", "2/3", 0.2459], ["Se", "2h", "1/3", "2/3", 0.4329], ["S", "2g", 0, 0, 0.1846], ["S", "2g", 0, 0, 0.3072], ["S", "2h", "1/3", "2/3", 0.0615]], "relaxed_in": "r²SCAN+rVV10", "starting_structure": "a calculated one from the Alexandria database"}, "ground_state": {"method": "r²SCAN+rVV10", "program": "dft", "energy_above_hull_meV_per_atom": 10, "magnetic_order": "none"}, "notes_on_the_results": {"notes": ["Without the coupling, neither edge is a threefold level that lies clear of the other bands, so no split-off energy is given.", "Spins at the valence edge: the band's two branches lie within 1 meV of each other. Near Γ they have no splitting that is linear in k, or one with a coefficient under 0.05 eV Å.", "Spins at the conduction edge: the next level's spin isn't opposed to the edge's. The edge and the nearest level with an opposed spin lie 2.7 meV apart. The edge is a valley away from the k-points at which time reversal makes them meet, so it has no linear coefficient.", "The remaining notes are on the crystal's structure and ground state.", "The crystal's relaxation began in space group P3m1 with 12 atoms in the primitive cell, and ended within 0.03 Å of the higher symmetry of space group P-6m2.", "At its size, the gap in r²SCAN+rVV10 is typically 20 to 40% too narrow, by our tests, and can be under half the real one."]}, "run_times": {"this_property": ["r²SCAN single point, 2 runs (12 atoms): 10 s (49 k-points) and 20 s (288 k-points) on 4 vCPUs (AMD EPYC).", "r²SCAN single point with band energies (12 atoms, 200 k-points, bands at 91 k-points): 13 s on 16 vCPUs (AMD EPYC).", "r²SCAN single point with band energies (12 atoms, 200 k-points, bands at 13 k-points): 20 s on 4 vCPUs (AMD EPYC).", "r²SCAN+SOC single point with band energies (12 atoms, 162 k-points, with a search for the band edges over many further k-points): 37 s on 16 vCPUs (AMD EPYC).", "Together these used 17 vCPU-minutes."]}}